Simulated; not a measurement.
{"reaction": "HfCpEt3 → HfCpEt2 + Et", "what": "Loss of Et from (cyclopentadienyl)triethylhafnium as a radical, in the gas", "ligands": {"Cp": "cyclopentadienyl", "Et": "ethyl"}, "about": "Each species is calculated as one uncharged molecule in vacuum, in its lowest form found, whatever its form in a real solid, liquid or vapour. Molecules are chosen to fill series, and some have never been made.", "series": ["Loss of Et from MCpEt3 as a radical, in the gas", "Loss of X from HfCpX3 as a radical, in the gas", "Loss of Et from HfEt3Z as a radical, in the gas", "Loss of Et from HfEtₙCp₄₋ₙ as a radical, in the gas"], "method": {"program": "The DFT code, in Gaussian basis sets, with all electrons and scalar relativity (X2C).", "structures": "Shapes, conformers and spins were searched with the learned potential OrbMol-v2. The lowest few of each spin were then relaxed in PBE0-D3(BJ), which also gave the harmonic vibrations. That used x2c-TZVPPall on C and H, and the energies' basis on other atoms.", "energies": "Single points on those structures, each with a search for lower electronic states, in x2c-TZVPPall (quadruple zeta from K on) with added diffuse functions, and with no counterpoise correction. Open shells are unrestricted, and so is a singlet where that lowers it. Each species has the spin that is lowest in ωB97M-V, which is the main method. ωB97M(2) is a double hybrid. Its second-order term can fail badly for a partly filled d shell, above all in the first row.", "CCSD(T)": "On restricted Hartree–Fock orbitals, in x2c-TZVPPall, plus MP2's change on going to x2c-QZVPPall with added diffuse functions. Hf to Hg instead have cc-pwCVTZ-PP and cc-pwCVQZ-PP, with core potentials. The valence is correlated, with any shells just under it, and the rest is frozen. It isn't extrapolated to a complete basis.", "thermal_terms": "An ideal gas at 1 bar, of rigid rotors with PBE0-D3(BJ)'s unscaled harmonic vibrations. The entropy of modes under about 100 cm⁻¹ is damped by Grimme's formula. Only one conformer counts, so entropies and free energies of floppy molecules are rough. All the methods share these terms, and the spin–orbit shift.", "charges_and_bond_orders": "Intrinsic charges and spin populations come from the DFT code's own form of intrinsic atomic orbitals, and bond orders are Wiberg–Mayer indices in similar orbitals.", "spin_orbit_coupling": "Its shift is that of self-consistent two-component PBE0, in a triple-zeta basis with spin–orbit core potentials on heavy atoms. A light degenerate radical has its first-order lowering instead, and a free F, Cl or Br atom has its hydride's shift plus that lowering (an atom's from the DFT code's built-in PBE atom)."}, "check_against_measurements": "This reaction counts as unchecked, as the check had too few cases like it. On 30 measured transition metals' bond enthalpies (nearly all to F, Cl or methyl, and none of them to Zr or Hf), ωB97M-V is off by a mean of 18 kJ/mol (4.8%), and passes the marks that were set beforehand.", "check_of_the_search": "Of 139 random reactions that were searched again, with 2.5 times the effort and other random starts, 0 of 263 species and 2 of 32 saddles came out over 4 kJ/mol lower. The largest fall in a barrier was 41 kJ/mol (13%). The reaction enthalpies moved by a mean of 0.1 kJ/mol (0.04%). That leaves out 1 whose repeat hadn't ended.", "products_less_reactants": {"enthalpy_at_298_K_kJ_per_mol": {"ωB97M-V": 310.9, "PBE0-D3(BJ)": 293.3, "r²SCAN-D4": 279.3, "ωB97M(2)": 309.5, "CCSD(T)": 306.8}, "agreement": "The 5 values agree on its sign. They span 32 kJ/mol, or 10% of ωB97M-V's.", "its_parts_kJ_per_mol": {"ωB97M-V electronic energy": 322.5, "spin–orbit shift": 0.1, "PBE0-D3(BJ) zero-point energy": -13.7, "heating to 298 K": 2.1}, "PBE0-D3(BJ)_entropy_at_298_K_J_per_mol_K": 188, "ωB97M-V_Gibbs_energy_at_1_bar_kJ_per_mol": {"298 K": 255, "500 K": 215, "700 K": 176}, "D3(BJ)_dispersion's_part_of_PBE0's_value_kJ_per_mol": 17.7}, "the_broken_bond_in_PBE0-D3(BJ)": {"ligand": "Et", "distances_Å": {"Hf–C": 2.221}, "bond_order": 0.82, "relaxed_force_constant_N_per_m": 177, "ligand's_intrinsic_charge_e": -0.38, "ligand's_Bader_charge_e": -0.57, "electronic_energy_to_part_the_unrelaxed_fragments_kJ_per_mol": 358, "their_relaxation_afterwards_kJ_per_mol": {"the rest": -13, "the ligand": -40}}, "ceilings_on_the_rate": {"method": "A rough ceiling, as no path was searched: the equilibrium constant, times the rate at which the two products would rejoin if every collision of hard spheres 5 Å across did so, and at most kT/h. A barrier to rejoining, a change of spin or the need to line up makes the real rate lower, perhaps by powers of ten. It's the forward rate alone, in the high-pressure limit, so a small molecule at a reactor's pressure can be far slower, and a surface far faster. The rates aren't checked against measurements, and an error of 10 kJ/mol changes one 8-fold at 300 °C. The methods share their entropies, whose error can be tenfold too, and isn't in the spread.", "200 °C": {"log10_of_the_rate_per_s": {"ωB97M-V": -14.5, "PBE0-D3(BJ)": -12.5, "r²SCAN-D4": -11.0, "ωB97M(2)": -14.3, "CCSD(T)": -14.0}, "spread_across_methods_in_powers_of_ten": 3.5, "in_ωB97M-V": {"set_by": "the products' parting", "ΔH_kJ_per_mol": 310, "log10_of_the_prefactor_of_exp(−ΔH/RT)_per_s": 19.7}}, "300 °C": {"log10_of_the_rate_per_s": {"ωB97M-V": -8.5, "PBE0-D3(BJ)": -6.9, "r²SCAN-D4": -5.6, "ωB97M(2)": -8.3, "CCSD(T)": -8.1}, "spread_across_methods_in_powers_of_ten": 2.9, "in_ωB97M-V": {"set_by": "the products' parting", "ΔH_kJ_per_mol": 309, "log10_of_the_prefactor_of_exp(−ΔH/RT)_per_s": 19.7}}, "400 °C": {"log10_of_the_rate_per_s": {"ωB97M-V": -4.3, "PBE0-D3(BJ)": -2.9, "r²SCAN-D4": -1.8, "ωB97M(2)": -4.2, "CCSD(T)": -4.0}, "spread_across_methods_in_powers_of_ten": 2.5, "in_ωB97M-V": {"set_by": "the products' parting", "ΔH_kJ_per_mol": 308, "log10_of_the_prefactor_of_exp(−ΔH/RT)_per_s": 19.6}}}, "species": [{"species": "HfCpEt3", "name": "(cyclopentadienyl)triethylhafnium", "formula": "C11H20Hf", "spin": "singlet", "starts_relaxed": {"by the learned potential": 32, "by DFT, until clearly higher": 2}, "in_PBE0-D3(BJ)": {"bonds_to_the_centre": [{"ligand": "Cp", "count": 1, "binds": "by 5 of its 5 possible donor atoms", "distances_Å": {"Hf–C": [2.5, 2.501, 2.502, 2.503, 2.504]}, "sum_of_those_bonds'_orders": 1.19, "ligand's_intrinsic_charge_e": -0.29}, {"ligand": "Et", "count": 3, "distances_Å": {"Hf–C": 2.221}, "bond_order": 0.82, "relaxed_force_constant_N_per_m": 177, "ligand's_intrinsic_charge_e": -0.38}], "angles_degrees": {"C–Hf–C": [104, 105], "C–Hf–Cp": [114]}, "centre's_charge_e": {"intrinsic": 1.43, "Bader": 2.24}, "dipole_moment_D": 0.82, "highest_filled_level_eV": -6.57, "orbital_gap_eV": 5.95, "zero_point_energy_kJ_per_mol": 719.0, "entropy_at_298_K_J_per_mol_K": 558, "strongest_harmonic_infrared_bands_[cm⁻¹,km/mol]": [[401, 85], [823, 180], [3019, 176], [3075, 112], [3094, 102]], "atoms_Å": "Hf 0.000 0.000 0.000; C -0.562 -2.015 -1.375; C -0.614 -0.909 -2.249; C -1.684 -0.083 -1.851; C -2.295 -0.677 -0.725; C -1.602 -1.870 -0.433; H 0.153 -2.822 -1.414; H 0.067 -0.713 -3.064; H -1.970 0.849 -2.314; H -3.133 -0.281 -0.171; H -1.812 -2.537 0.389; C 1.830 -2.261 1.342; C 1.912 -1.052 0.412; H 1.283 -3.087 0.878; H 1.307 -2.022 2.273; H 2.813 -2.650 1.626; H 2.527 -0.267 0.886; H 2.445 -1.313 -0.511; C -1.615 -0.585 2.834; C -0.851 0.432 1.996; H -1.053 -1.515 2.952; H -2.566 -0.849 2.364; H -1.847 -0.224 3.841; H -1.439 1.357 1.891; H 0.062 0.744 2.535; C 1.261 2.119 -2.129; C 0.580 1.997 -0.770; H 2.104 1.428 -2.225; H 1.654 3.122 -2.323; H 0.568 1.886 -2.941; H -0.275 2.684 -0.709; H 1.272 2.338 0.021"}}, {"species": "HfCpEt2", "name": "(cyclopentadienyl)diethylhafnium", "formula": "C9H15Hf", "spin": "doublet", "⟨S²⟩_in_ωB97M-V": 0.752, "starts_relaxed": {"by the learned potential": 32, "by DFT, until clearly higher": 4}, "in_PBE0-D3(BJ)": {"bonds_to_the_centre": [{"ligand": "Cp", "count": 1, "binds": "by 5 of its 5 possible donor atoms", "distances_Å": {"Hf–C": [2.439, 2.456, 2.49, 2.493, 2.512]}, "sum_of_those_bonds'_orders": 1.31, "ligand's_intrinsic_charge_e": -0.32}, {"ligand": "Et", "count": 2, "distances_Å": {"Hf–C": 2.206}, "bond_order": 0.83, "relaxed_force_constant_N_per_m": 138, "ligand's_intrinsic_charge_e": -0.39}], "angles_degrees": {"C–Hf–C": [110], "C–Hf–Cp": [117, 119]}, "centre's_charge_e": {"intrinsic": 1.04, "Bader": 1.77}, "centre's_intrinsic_spin_population": 0.94, "dipole_moment_D": 0.89, "highest_filled_level_eV": -4.1, "orbital_gap_eV": 3.06, "zero_point_energy_kJ_per_mol": 549.5, "entropy_at_298_K_J_per_mol_K": 491, "strongest_harmonic_infrared_bands_[cm⁻¹,km/mol]": [[807, 84], [819, 39], [2673, 53], [3021, 74], [3076, 53]], "atoms_Å": "Hf 0.000 0.000 0.000; C -1.531 -1.824 0.527; C -0.282 -2.456 0.324; C 0.587 -2.036 1.348; C -0.116 -1.159 2.201; C -1.433 -1.041 1.702; H -2.411 -1.944 -0.085; H -0.030 -3.115 -0.492; H 1.626 -2.313 1.449; H 0.278 -0.686 3.087; H -2.223 -0.438 2.123; C -2.884 1.735 0.251; C -1.459 1.633 -0.269; H -2.911 1.707 1.343; H -3.391 2.657 -0.054; H -3.496 0.902 -0.104; H -1.444 1.783 -1.363; H -0.855 2.477 0.127; C 1.459 1.061 -1.907; C 1.048 -0.410 -1.893; H 0.853 1.662 -2.585; H 1.354 1.571 -0.903; H 2.513 1.237 -2.128; H 1.910 -1.069 -1.765; H 0.517 -0.707 -2.795"}}, {"species": "Et", "name": "ethyl radical", "formula": "C2H5", "smiles": "[CH2]C", "spin": "doublet", "⟨S²⟩_in_ωB97M-V": 0.753}], "run_times": ["search over shapes, conformers and spins, with the learned potential OrbMol-v2, 3 runs (7 to 32 atoms): 14 to 387 s each on 4 vCPUs (AMD EPYC, Intel Xeon).", "PBE0-D3(BJ) relaxations and vibrations, in the DFT code, 2 runs (25 to 32 atoms): 617 to 1,478 s each on 16 vCPUs (AMD EPYC).", "single points in four functionals, with PBE0's charges and bond orders, in the DFT code, 2 runs (25 to 32 atoms): 287 to 357 s each on 16 vCPUs (AMD EPYC).", "PBE0-D3(BJ) relaxations and vibrations, in the DFT code (7 atoms): 20 s on 4 vCPUs (AMD EPYC).", "single points in four functionals, with PBE0's charges and bond orders, in the DFT code (7 atoms): 19 s on 4 vCPUs (AMD EPYC).", "PBE0 single points without and with spin–orbit coupling, in the DFT code (32 atoms): 40 s on 16 vCPUs (AMD EPYC).", "CCSD(T) in a triple-zeta basis, and MP2 in a quadruple-zeta one, in the DFT code, 2 runs (25 to 32 atoms): 84 to 103 s each on one H200.", "PBE0 single points without and with spin–orbit coupling, in the DFT code (25 atoms): 185 s on 8 vCPUs (AMD EPYC).", "PBE0 single points without and with spin–orbit coupling, in the DFT code (7 atoms): 6 s on 4 vCPUs (AMD EPYC).", "CCSD(T) in a triple-zeta basis, and MP2 in a quadruple-zeta one, in the DFT code (7 atoms): 9 s on 4 vCPUs (AMD EPYC).", "PBE0-D3(BJ) single points of the two unrelaxed fragments, in the DFT code (25 atoms): 39 s on 8 vCPUs (AMD EPYC)."]}